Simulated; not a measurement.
{"formula": "Ca2AgBiS4", "space_group": "Fmm2", "property": "point defect", "of": {"defect": "Ca on Bi's site"}, "method": {"name": "r²SCAN supercell at one k-point, searched from several starting structures in PBEsol, corrected for its size, and set against HSE06's band edges", "program": "VASP 6.6.1, with our DFT code for the band edges and the permittivity, and pydefect 0.10.1 for the correction", "known_error": "This sort of defect wasn't checked systematically, but donors' levels deeper than 0.1 eV were 0.4 eV from measured ones on average, and anion vacancies' 0.6 eV, and localised holes were up to 0.8 eV too deep; formation energies were 0.5 eV off for Schottky and Frenkel pairs, nearly all in halides, and a like calculation of neutral oxygen vacancies was 0.8 eV off."}, "notes": ["Charges from +1 to −1 were calculated, in a supercell of 48 atoms whose images lie 10.6 Å apart. There, at one mean-value k-point, away from Γ, VASP relaxed eleven defect structures with PBEsol, and then, with r²SCAN, the best at each charge that the defect held. A relaxation stops, often at its first step in the second functional, once it is predicted to gain under 4 meV more in the first or 8 meV in the second, and that gain is counted. One that runs out of steps may have up to 50 meV left. The size correction (after Kumagai and Oba) uses a static permittivity of 26 to 71 by axis.", "Only the nearest neighbours are listed, so longer bonds may be left out.", "The remaining notes are on the crystal's structure and ground state.", "The ground state's two gaps alone don't show whether spin–orbit coupling has inverted the bands.", "r²SCAN puts Cu's and Ag's filled d levels too high, so such a compound's gap is typically 0.6 to 1.1 eV too narrow, and can close.", "With spin–orbit coupling a gap in r²SCAN is usually too narrow, unless the bands are inverted, so it needn't be nearer the real one than the gap without."], "caution": "Some of these results are doubtful; see the notes after them.", "structure": {"cell": {"a": 8.003, "b": 11.466, "c": 8.03}, "sites": [["Ag", "4a", 0, 0, 0], ["Ca", "8b", 0.25, 0.25, 0.2178], ["Bi", "4a", 0, 0, 0.4846], ["S", "8c", 0, 0.2459, 0.4687], ["S", "8d", 0.2394, 0, 0.7117]], "relaxed_in": "r²SCAN", "starting_structure": "a calculated one from the Alexandria database"}, "values": {"host_band_gap_eV": 1.31, "stable_charges": [0, -1], "further_charges_may_be_stable": true, "transition_levels": [{"charges": "0/-1", "above_valence_band_eV": 0.09, "below_conduction_band_eV": 1.22}], "formation_energy_with_fermi_level_at_valence_band_top_eV": {"+1": 1.19, "0": 0.66, "-1": 0.75}, "formation_energy_with_fermi_level_in_mid_gap_eV": 0.1, "growth_for_these_energies": {"favours_the_defect": "most", "chemical_potentials_from_elements_at_0_K_eV": {"Ca": -4.89, "Bi": -1.04}, "in_equilibrium_with": ["the phases into which the crystal would decompose, in its place", "solid CaS from the Materials Project", "solid AgBiS₂ from our own calculations", "solid AgS₂ (structure by analogy)", "solid Ag₂S from the Materials Project"]}, "opposite_growth": {"chemical_potentials_from_elements_at_0_K_eV": {"Ca": -4.53, "Bi": -0.49}, "in_equilibrium_with": ["the phases into which the crystal would decompose, in its place", "elemental Ag", "solid CaS from the Materials Project", "solid AgBiS₂ from our own calculations", "solid AgBi₃S₅ from the Materials Project"], "adds_to_formation_energy_eV": 0.19}, "unpaired_electrons": {"0": 1, "-1": 0}}, "ground_state": {"method": "r²SCAN", "program": "our DFT code", "energy_above_hull_meV_per_atom": 13, "magnetic_order": "none"}, "notes_on_the_results": {"notes": ["Aligned by the mean electrostatic potential, HSE06's valence-band top lies 0.35 eV below r²SCAN's, and its conduction-band bottom 0.05 eV above r²SCAN's, whose gap is 0.91 eV with the supercell's settings. These values leave out spin–orbit coupling, which narrows the ground state's gap by 0.68 eV. Unless it is said below, a deep level stays put while those edges move, so its depth changes by that edge's shift.", "At the level (0/−1) the hole is localised on a single Ag (one with 5 S neighbours), though it is at the point of spreading. Its energy is taken from the orbital that it empties, in the distorted cell with that orbital filled, since r²SCAN would spread it out, and moves with the valence-band top from r²SCAN to HSE06. In our tests holes that spread this far over their neighbours came out 0.2 to 0.3 eV too deep in a cell of the usual size. So this acceptor may really be shallow. It isn't known whether the defect can turn positive, since no starting structure put a second hole into the first one's distortion.", "At a charge of −1, it has 6 S at 2.74 to 2.93 Å, where Bi had 6 S at 2.65 to 3.02 Å, and 2 Ag atoms have moved 0.8 to 1.0 Å off their sites. At a charge of 0 the defect has the localised hole. 38% of its orbital is on one Ag, with 26% in all on three S nearby. The Ag's 5 bonds to S, of 2.57 to 3.06 Å, change by between −0.22 and +0.16 Å. The Ag moves 0.41 Å relative to those neighbours.", "At a charge of +1 it or the atoms near it can rearrange, but the best such structure that was found misses being stable by 0.53 eV where it comes nearest: it has 6 S at 2.75 to 2.81 Å and 1 Ag at 3.32 Å, where Bi had 6 S at 2.65 to 3.02 Å, and lies 0.5 Å off the site, and 2 S atoms have moved 0.8 to 1.0 Å off their sites, and two S have formed a bond of 2.14 Å.", "These energies put the crystal 13 meV per atom above its competing phases of other formulas, which is within the functional's error, so it is taken as level with them, which narrows the chemical potentials' range or fixes them.", "At a charge of +1 and 0 at least one starting structure didn't settle, or rearranged the whole cell, and is left out.", "These further numbers aren't settled. The distortion that traps the hole costs 0.55 eV, so that its light would peak at 0.67 eV.", "With the Fermi level less than 0.55 eV below the conduction-band bottom its energy is below zero, so it would form until it had pushed the Fermi level back."]}, "run_times": {"this_property": ["Our DFT code, r²SCAN single point (8 atoms, 4×4×4 k-mesh): 14 s on 4 vCPUs (AMD EPYC).", "Our DFT code, HSE06 single point with band energies (8 atoms, 75 k-points, bands at 7 k-points): 79 s on 16 vCPUs (AMD EPYC).", "Our DFT code, HSE06 single point (8 atoms, 75 k-points): 37 s on 16 vCPUs (AMD EPYC).", "Our DFT code, r²SCAN single point with band energies (8 atoms, 5×5×5 k-mesh, bands at 4 k-points): 10 s on 4 vCPUs (AMD EPYC).", "Our DFT code, r²SCAN DFPT Γ-point phonons, permittivity and Born charges with their ground state (8 atoms, 128 k-points, 9×9×9 k-mesh for the density and further k-points of its own for the field's response): 2.1 min on 16 vCPUs (AMD EPYC).", "Our DFT code, r²SCAN DFPT Γ-point phonons with their ground state (8 atoms, 432 k-points): 50 s on 16 vCPUs (AMD EPYC).", "pydefect, finite-size charge corrections, 17 runs: 2 to 4 s each on 4 vCPUs, summing to 48 s.", "Its runs, timed or not, include those on the perfect crystal, and any on an element, but not those behind its hull of competing phases."]}}